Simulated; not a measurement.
{"formula": "TlPbGaS3", "space_group": "Cmcm", "property": "refractive index and optical absorption", "method": {"name": "r²SCAN+rVV10 by independent particles, moved to HSE06's gap, without excitons, local fields, phonons or spin–orbit coupling", "program": "dft", "known_error": "In our tests on 54 crystals with direct gaps over 1.2 eV, it missed the refractive index measured below the gap by 3% on average, while Abbe numbers were about a quarter too high, and absorption near the edge was often only half the measured."}, "notes": ["If p, d or f levels of Tl and Pb form a band edge, spin–orbit coupling mixes them, which can brighten a weak or forbidden transition, though not one that parity forbids, and can shrink the spread between polarisations.", "The onsets share the error of HSE06's gap. In our tests on 56 compounds of Tl, Pb or Bi, HSE06 without spin–orbit coupling missed the measured gap by 0.5 eV on average, and was usually too wide.", "The remaining notes are on the crystal's structure and ground state.", "With spin–orbit coupling a gap in r²SCAN+rVV10 is usually too narrow, so it needn't be nearer the real one than the gap without."], "caution": "Some of these results are doubtful; see the notes after them.", "values": {"refractive_index_at_long_wavelengths": 2.8, "electronic_permittivity": 7.83, "refractive_index_at_589_nm": 3.26, "refractive_index_at_589_nm_by_polarisation": {"along a": 3.2, "along b": 3.14, "along c": 3.44}, "birefringence_at_long_wavelengths": 0.112, "birefringence_at_589_nm": 0.298, "abbe_number": null, "onset_of_direct_absorption_at_1_per_μm_eV": 1.97, "onset_above_band_gap_eV": 0.4, "onset_of_direct_absorption_at_10_per_μm_eV": 2.45, "direct_absorption_at_589_nm_per_μm": 2.0, "efficiency_of_an_ideal_solar_cell_0.5_μm_thick_by_direct_absorption_percent": 18.1}, "structure": {"cell": {"a": 3.946, "b": 14.066, "c": 11.505}, "sites": [["Tl", "4c", 0, 0.2595, 0.25], ["Pb", "4a", 0, 0, 0], ["Ga", "4c", 0, 0.5505, 0.25], ["S", "4c", 0, 0.9503, 0.25], ["S", "8f", 0, 0.3627, 0.5872]], "relaxed_in": "r²SCAN+rVV10", "starting_structure": "a calculated one from the Open Quantum Materials Database"}, "ground_state": {"method": "r²SCAN+rVV10", "program": "dft", "energy_above_hull_meV_per_atom": 94, "magnetic_order": "none"}, "notes_on_the_results": {"notes": ["Every transition is moved up by 0.37 eV, which makes the least direct gap 1.83 eV, as in HSE06. The band gap in HSE06 is 1.57 eV, and without phonons nothing is absorbed between the two.", "The transition across r²SCAN+rVV10's least direct gap, at Γ, is forbidden or nearly so: its Kane energy 2|p|²/m is under 0.01 eV. The first transition at that point whose mean Kane energy is 1 eV or more lies 0.35 eV higher.", "Some polarisation reaches 1 per μm at 1.89 eV, and at 2.39 eV all of them do, a spread of 0.50 eV. By axis, it is first reached at 2.39 eV along a, 1.98 eV along b and 1.89 eV along c.", "Up to 9 eV, the mean ε₂, smoothed by 0.1 eV, has a peak of 12 at 4.2 eV.", "Light of 589 nm lies above the direct gap, so the index there is the real part of a complex one, which we haven't tested and which can change fast with the wavelength. The mean index rises by 0.0922 from 656 to 486 nm, for an Abbe number of 24.6, which doesn't count, since the crystal absorbs at or near those wavelengths.", "Sunlight (AM1.5G) offers 26.7 mA/cm² above the band gap of 1.57 eV, of which a film 500 nm thick on a mirror, with no reflection at its front, absorbs 15.6 by direct transitions. With only the radiative loss of a perfect absorber with that gap, a film's efficiency would be 18.1%.", "Spin–orbit coupling, which is left out, narrows the least direct gap by 0.30 eV, and may move the onsets by as much. The absorption at 589 nm could then be much stronger. A solar cell's efficiency could be far from this one.", "The remaining notes are on the crystal's structure and ground state.", "Spin–orbit coupling narrows the gap in r²SCAN+rVV10 little, if at all. In our tests on such compounds of Pb, Bi or Po, that gap was typically 20 to 30% narrower than HSE06's, which may itself be too wide."]}, "run_times": {"this_property": ["HSE06 single point with band energies (12 atoms, 81 k-points, bands at 8 k-points): 53 s on 16 vCPUs (Intel Xeon).", "r²SCAN+rVV10 single point with independent-particle optics (12 atoms, 81 k-points, 116 bands, k·p interpolation between the k-points): 1.7 min on 4 vCPUs (Intel Xeon).", "r²SCAN+rVV10 single point with independent-particle optics (12 atoms, 81 k-points, 1 k-point for the optics, 19 empty bands): 51 s on 4 vCPUs (Intel Xeon).", "Together these used 24 vCPU-minutes."]}}